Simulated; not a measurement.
{"formula": "Bi2Co2O7", "space_group": "Fd-3m", "property": "optical response and colour of a metal", "method": {"name": "r²SCAN+U (U = 2.3 eV on Co)", "program": "dft", "known_error": "In our tests on 21 metals, its reflectance near 633 nm missed the measured one by 4 percentage points in the median, but by 19 to 28 in copper, TiN and AuAl₂, and in an earlier test by 38 in VN."}, "notes": ["The spectrum is that of independent particles, without local fields or spin–orbit coupling. The free electrons' damping isn't calculated, but taken as 0.1 eV. The transitions between bands are smeared by 0.1 eV, and their lifetimes, which would smooth peaks and dips, are left out.", "A reflectance is a flat surface's at normal incidence, and the colour is that of its mirror reflection in daylight. They and ε are means over polarisations. The film is free-standing and has that mean ε, and the sunlight is AM1.5G. The sphere is far smaller than the wavelength, and a value for a range is a mean over photon energy. The dip is the lowest clear local minimum from 390 to 750 nm, and its place is only rough.", "These are the figures of the magnetic order that is given, and can change much with that order. The plasma energy and colour can be far off if the moments are false.", "The remaining notes are on the crystal's structure and ground state.", "r²SCAN+U can choose the wrong magnetic order, or give one to a crystal that really has none."], "caution": "Some of these results are doubtful; see the notes after them.", "values": {"unscreened_plasma_energy_of_free_electrons_eV": null, "lowest_plasmon_eV": null, "interband_onset_eV": 0.93, "reflectance_percent": {"450 nm": 21, "550 nm": 21, "633 nm": 38, "650 nm": 40}, "permittivity_at_633_nm": {"ε1": 1.1, "ε2": 8.9}, "dip_in_reflectance": {"wavelength_nm": 520, "reflectance_percent": 19}, "interband_ε2": {"0.5 eV": 0.05, "0.75 eV": 0.12, "1 eV": 2.3, "1.25 eV": 12, "1.5 eV": 24, "2 eV": 8.1, "3 eV": 5.0, "5 eV": 6.3}, "colour_CIELAB": {"L*": 57, "a*": 17, "b*": 4, "C*": 17}, "sunlight_absorbed_by_an_opaque_piece_percent": 63, "daylight_through_a_10_nm_film_percent": 61, "absorption_of_a_small_sphere_in_water_um2_per_um3": {"400 to 700 nm": 14, "700 to 1350 nm": 4.5}, "mean_interband_ε2_from_800_to_2500_nm": 7.6}, "structure": {"origin_choice": 2, "cell": {"a": 9.952}, "sites": [["Bi", "16c", 0, 0, 0], ["Co", "16d", 0.5, 0.5, 0.5], ["O", "8a", 0.125, 0.125, 0.125], ["O", "48f", 0.4239, 0.125, 0.125]], "relaxed_in": "r²SCAN+U (U = 2.3 eV on Co)", "starting_structure": "a guess, made by putting other elements into another crystal's structure, and relaxing or resizing it with learned potentials"}, "ground_state": {"method": "r²SCAN+U", "program": "dft", "energy_above_hull_meV_per_atom": 154, "magnetic_order": "ferromagnetic"}, "notes_on_the_results": {"notes": ["In this method it is a semimetal, whose few free carriers depend on how the Fermi level is smeared. Their plasma energy comes out about 0.4 eV, which is too rough to count as a value, and the plasmon gets none either.", "Up to 8 eV, the mean ε₂ of the transitions between bands has local peaks of 24 at 1.5 eV, 8.5 at 4.6 eV and 7.8 at 6.5 eV. It first reaches 1 at 0.93 eV.", "Between 0.5 and 5 eV, a small sphere of it in water absorbs with its most prominent peak at 2.10 eV, where its cross-section for each volume is 23 μm² per μm³ and ε is 1.3 + 6.2i. By 5 eV that cross-section has risen further, to 49. The sphere's plasmon needs ε₁ near −3.5 and a small ε₂.", "The remaining notes are on the crystal's structure and ground state.", "The crystal comes out as a metal with its U, which suits insulators: a U favours moments, and an order of charges or orbitals that would open a gap can be missed."]}, "run_times": {"this_property": ["r²SCAN+U single point with independent-particle optics (22 atoms, 7×7×7 k-mesh, 209 bands, k·p interpolation between the k-points, spin-polarised): 43 s on 16 vCPUs (AMD EPYC)."]}}